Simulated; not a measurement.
{"formula": "C12H23Al2NO", "space_group": "P-1", "property": "refractive index and optical absorption", "method": {"name": "r²SCAN+rVV10 by independent particles, moved to HSE06's gap, without excitons, local fields, phonons or spin–orbit coupling", "program": "dft", "known_error": "In our tests on three crystals of molecules or rare-gas atoms the refractive index was 6 to 9% too high, partly because their relaxed cells are denser than the measured ones."}, "notes": ["Local fields, which are strong in a molecule or a molecular ion, would lower the index most along its bonds, and can halve the birefringence, though they hardly changed a carbonate's.", "The onsets rest on HSE06's gap, which is too narrow in such crystals, and leave out excitons, which lower a real edge and so take back much of that error, or reverse it. In our two tests, that gap lay 0.3 and 0.4 eV above the measured edge of absorption.", "Coordinates of k are in the reciprocal axes of the conventional cell.", "The remaining notes are on the crystal's structure and ground state.", "In a crystal of molecules, the gap in r²SCAN+rVV10 was typically 35 to 45% narrower than by G₀W₀ in our tests."], "structure": {"cell": {"a": 7.2, "b": 9.988, "c": 10.264, "alpha": 103.51, "beta": 96.16, "gamma": 97.33}, "sites": [["N", "2i", 0.0787, 0.4221, 0.3971], ["H", "2i", 0.0651, 0.2276, 0.5386], ["H", "2i", 0.0498, 0.5112, 0.1315], ["H", "2i", 0.1039, 0.4703, 0.3218], ["H", "2i", 0.131, 0.0891, 0.8965], ["H", "2i", 0.1338, 0.1755, 0.7658], ["H", "2i", 0.1598, -0.0067, 0.4691], ["H", "2i", 0.2365, 0.2656, 0.9312], ["H", "2i", 0.1837, 0.7129, 0.8431], ["H", "2i", 0.219, 0.4097, 0.7451], ["H", "2i", 0.2308, 0.3209, 0.1766], ["H", "2i", 0.2106, 0.8934, 0.9112], ["H", "2i", 0.2691, 0.5936, 0.2318], ["H", "2i", 0.2519, 0.7522, 0.437], ["H", "2i", 0.2983, 0.8213, 0.6139], ["H", "2i", 0.2597, 0.5193, 0.058], ["H", "2i", 0.3256, 0.0875, 0.1087], ["H", "2i", 0.4047, 0.5507, 0.779], ["H", "2i", 0.4043, 0.4025, 0.6466], ["H", "2i", 0.3939, 0.7989, 0.9465], ["H", "2i", 0.4346, 0.0468, 0.7919], ["H", "2i", 0.4609, 0.7292, 0.5299], ["H", "2i", 0.4553, 0.0768, 0.6277], ["H", "2i", 0.4914, 0.2205, 0.774], ["Al", "2i", 0.1303, 0.7554, 0.092], ["Al", "2i", 0.1854, 0.561, 0.5698], ["C", "2i", 0.1164, 0.1888, 0.8727], ["C", "2i", 0.1215, 0.1972, 0.4443], ["C", "2i", 0.1392, 0.2897, 0.3613], ["C", "2i", 0.1747, 0.0663, 0.4063], ["C", "2i", 0.1835, 0.5782, 0.133], ["C", "2i", 0.2157, 0.2496, 0.2413], ["C", "2i", 0.2462, 0.0287, 0.2855], ["C", "2i", 0.2401, 0.796, 0.9343], ["C", "2i", 0.2691, 0.1191, 0.2028], ["C", "2i", 0.3134, 0.472, 0.6972], ["C", "2i", 0.3095, 0.7314, 0.532], ["C", "2i", 0.4927, 0.8878, 0.2643], ["O", "2i", 0.2913, 0.8933, 0.245]], "relaxed_in": "r²SCAN+rVV10", "starting_structure": "a measured one from the Crystallography Open Database"}, "values": {"refractive_index_at_long_wavelengths": 1.65, "electronic_permittivity": 2.72, "refractive_index_at_589_nm": 1.68, "refractive_index_at_589_nm_by_polarisation": {"at 36° from a": 1.56, "at 20° from c": 1.7, "at 23° from b": 1.76}, "birefringence_at_long_wavelengths": 0.174, "birefringence_at_589_nm": 0.197, "abbe_number": 33, "onset_of_direct_absorption_at_1_per_μm_eV": 5.05, "onset_above_band_gap_eV": 0.01, "onset_of_direct_absorption_at_10_per_μm_eV": 5.09, "direct_absorption_at_589_nm_per_μm": 0, "efficiency_of_an_ideal_solar_cell_0.5_μm_thick_by_direct_absorption_percent": 0.0}, "ground_state": {"method": "r²SCAN+rVV10", "program": "dft", "energy_above_hull_meV_per_atom": 229, "magnetic_order": "none"}, "notes_on_the_results": {"notes": ["Every transition is moved up by 0.85 eV, which makes the least direct gap 5.05 eV, as in HSE06. That is also its band gap, to within 0.02 eV.", "The transition across r²SCAN+rVV10's least direct gap, at a point near k = (0.06, 0.21, 0), is weak: its Kane energy 2|p|²/m is 0.24 eV, as a mean over polarisations. The first transition at that point whose mean Kane energy is 1 eV or more lies 0.47 eV higher. But absorption is strong just above that gap, so the transition across the least direct gap doesn't describe the edge.", "Some polarisation reaches 1 per μm at 5.05 eV, and at 5.31 eV all of them do, a spread of 0.27 eV. The first polarisation lies at 17° from c and the last at 42° from a, 87° apart.", "Up to 12 eV, the mean ε₂, smoothed by 0.1 eV, has peaks of 3.2 at 5.5 eV, 2.6 at 6.2 eV and 2.2 at 6.6 eV.", "The remaining notes are on the crystal's structure and ground state.", "Its volume ends 7% smaller than in the measured structure from which it began. The calculation leaves out thermal and zero-point expansion."]}, "run_times": {"this_property": ["HSE06 single point with band energies (78 atoms, 12 k-points, bands at 8 k-points): 29 s on 32 vCPUs (Intel Xeon).", "r²SCAN+rVV10 single point with independent-particle optics (78 atoms, 36 k-points, 266 bands, k·p interpolation between the k-points): 99 s on 16 vCPUs (Intel Xeon).", "r²SCAN+rVV10 single point with independent-particle optics (78 atoms, 36 k-points, 1 k-point for the optics, 114 empty bands): 65 s on 16 vCPUs (Intel Xeon).", "Together these used 59 vCPU-minutes."]}}